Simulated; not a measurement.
{"formula": "C13H17ClN2O", "space_group": "P-1", "property": "orbital make-up of the electronic states", "method": {"name": "r²SCAN+rVV10, with Löwdin's projections of the states", "program": "our DFT code", "known_error": "In our tests on 61 crystals, our DFT code and VASP agreed within 0.05 eV on a centre and 1 point on a share nine times in ten, but another choice of orbitals often changes a share by 10 to 60% of itself, and typically moves a centre by 0.1 eV, or by 0.3 for an early metal's d and 0.7 for a metal's p."}, "notes": ["Our DFT code projects the states on free atoms' orbitals, made orthogonal by Löwdin's method, and our own script averages over energy, so counts and shares are approximate.", "A shell's centre is the mean energy of the middle 80% of its filled states, over all its element's atoms, and its marks are the means around their 10% and 90% points. Its count includes its share of the bonds, so a formally empty shell has one too.", "Energies are from the valence-band top, and states are counted down to −12 eV. A shell may have gaps between its marks, so its centre is a mean and needn't be a level. Weight in a distant band can pull a mark far out, and the centre too.", "The shares of the highest filled and the lowest empty state are means over any states that are degenerate with them. Those within 0.3 eV can differ, since a flatter band nearby can outweigh that state.", "The rest of the states lies in shells that aren't named, such as most elements' outer s, or in no orbital, as between the atoms.", "The remaining notes are on the crystal's structure and ground state.", "In a crystal of molecules, the gap in r²SCAN+rVV10 was typically 35 to 45% narrower than by G₀W₀ in our tests."], "caution": "Some of these results are doubtful; see the notes after them.", "structure": {"cell": {"a": 6.851, "b": 8.276, "c": 11.327, "alpha": 70.84, "beta": 85.59, "gamma": 87.82}, "sites": [["C", "2i", 0.0336, 0.098, 0.2633], ["C", "2i", 0.0902, 0.6872, 0.6657], ["C", "2i", 0.0955, 0.5467, 0.6251], ["C", "2i", 0.1058, 0.921, 0.3394], ["C", "2i", 0.1368, 0.1643, 0.1347], ["C", "2i", 0.1924, 0.8935, 0.7479], ["C", "2i", 0.2535, 0.7459, 0.7037], ["C", "2i", 0.2766, 0.4653, 0.6207], ["C", "2i", 0.2711, 0.1761, 0.9403], ["C", "2i", 0.2724, 0.3553, 0.9538], ["C", "2i", 0.3232, 0.9101, 0.3605], ["C", "2i", 0.4324, 0.6635, 0.6993], ["C", "2i", 0.4433, 0.5226, 0.6571], ["H", "2i", 0.0368, 0.499, 0.399], ["H", "2i", 0.0184, 0.8856, 0.4289], ["H", "2i", 0.0706, 0.8305, 0.2921], ["H", "2i", 0.1704, 0.9398, 0.0865], ["H", "2i", 0.1713, 0.4211, 0.1197], ["H", "2i", 0.2292, 0.8711, 0.8444], ["H", "2i", 0.1796, 0.4455, 0.8884], ["H", "2i", 0.184, 0.1749, 0.864], ["H", "2i", 0.2576, 1.0142, 0.6883], ["H", "2i", 0.2872, 0.3547, 0.5889], ["H", "2i", 0.3624, 1.0022, 0.4049], ["H", "2i", 0.3614, 0.7825, 0.4217], ["H", "2i", 0.4117, 0.9345, 0.272], ["H", "2i", 0.4193, 0.1285, 0.9265], ["H", "2i", 0.4201, 0.4051, 0.943], ["H", "2i", 0.4185, 0.5453, 0.3431], ["H", "2i", 0.438, 0.2958, 0.2698], ["O", "2i", 0.0762, 0.219, 0.3263], ["N", "2i", 0.1776, 0.0715, 0.061], ["N", "2i", 0.1883, 0.3242, 0.082], ["Cl", "2i", 0.211, 0.6862, 0.1053]], "relaxed_in": "r²SCAN+rVV10", "starting_structure": "a measured one from the Crystallography Open Database"}, "values": {"filled_shells": {"C 2p": {"electrons_per_atom": 2.8, "centre_eV": -5.16, "lower_mark_eV": -9.5, "upper_mark_eV": -1.8}, "H 1s": {"electrons_per_atom": 0.7, "centre_eV": -5.79, "lower_mark_eV": -10.7, "upper_mark_eV": -2.8}, "O 2p": {"electrons_per_atom": 4.4, "centre_eV": -4.94, "lower_mark_eV": -9.5, "upper_mark_eV": -1.3}, "N 2p": {"electrons_per_atom": 3.7, "centre_eV": -5.96, "lower_mark_eV": -11.1, "upper_mark_eV": -0.7}, "Cl 3p": {"electrons_per_atom": 5.7, "centre_eV": -0.82, "lower_mark_eV": -1.2, "upper_mark_eV": -0.5}}, "shares_within_0.3_eV_of_the_valence_band_top_percent": {"C 2p": 64, "O 2p": 19, "Cl 3p": 8, "N 2p": 4, "H 1s": 3, "the rest": 1}, "shares_within_0.3_eV_of_the_conduction_band_bottom_percent": {"C 2p": 71, "N 2p": 15, "H 1s": 5, "the rest": 8}, "shares_of_the_highest_filled_state_percent": {"C 2p": 67, "O 2p": 19, "N 2p": 6, "Cl 3p": 4, "H 1s": 4, "the rest": 1}, "shares_of_the_lowest_empty_state_percent": {"C 2p": 69, "N 2p": 14, "H 1s": 8, "the rest": 9}}, "ground_state": {"method": "r²SCAN+rVV10", "program": "our DFT code", "energy_above_hull_meV_per_atom": 158, "magnetic_order": "none"}, "notes_on_the_results": {"notes": ["What a shell has below the lowest energy that is counted, as in the 2s bands of N, O and F, is left out, so its count can be short. That limit may run through a band here, so the marks and centres of H 1s and N 2p may depend on it.", "The remaining notes are on the crystal's structure and ground state.", "Its volume ends 7% smaller than in the measured structure from which it began. The calculation leaves out thermal and zero-point expansion."]}, "run_times": {"this_property": ["Our DFT code, r²SCAN+rVV10 single point with density of states (68 atoms, 48 k-points, 336-point k-mesh for the density of states): 2.5 min on 16 vCPUs (AMD EPYC)."]}}